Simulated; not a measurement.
{"formula": "C14H12Co3N2O12", "space_group": "P-1", "property": "relaxed structure and formation energy", "method": {"name": "r²SCAN+rVV10", "program": "dft", "known_error": "On molecular and organic crystals with hydrogen in our tests, none with a Hubbard U, it put 14 formation energies 0.1 eV per atom below their measured enthalpies, and made volumes 5% too small, on average. Its competing phases and elements may have used any of our builds. Put on one zero, their energies agreed within 0.13 meV per atom in nine of ten, but about one magnetic run in fifty ended in another state."}, "notes": ["The hull is built from a list of measured and predicted phases of these elements, in the same method. Most of those were relaxed by a learned potential and then loosely by DFT, which in a few left the potential's cell as it was.", "In our tests the cohesive energies of 22 transition metals missed by 0.4 eV per atom on average, and a compound carries its elements' errors in proportion.", "The formation energy leaves out zero-point energy, which matters with so much hydrogen.", "An organic compound can lie far above the hull and still keep, since its bonds change only over high barriers.", "The groups are judged by their atoms' distances, and leave out bonds to metals.", "A label such as H1 counts that element's sites, in the structure's order.", "The formation energy is relative to N₂ molecules, H₂ molecules, ferromagnetic fcc Co (lower in r²SCAN+rVV10 than its usual form), graphite and O₂ molecules.", "Our list of phases has no other structure of this formula, so none was compared.", "Without a U, the gap in r²SCAN+rVV10 of a compound with moments on an open d shell can be several times too narrow.", "r²SCAN+rVV10 can choose the wrong magnetic order, or give one to a crystal that really has none."], "caution": "Some of these results are doubtful; see the notes after them.", "values": {"formation_energy_eV_per_atom": -0.646, "energy_above_hull_meV_per_atom": 161, "cohesive_energy_eV_per_atom": 5.17, "band_gap_eV": 1.39, "gap_is_direct": false, "least_direct_gap_eV": 1.48, "density_g_per_cm3": 2.44, "volume_Å3_per_atom": 9.12, "magnetic_order": "ferrimagnetic", "kind_of_order_is_decided_in_this_method": false, "net_moment_μB_per_formula_unit": 3.0, "covalent_groups_of_non_metals_per_formula_unit": {"C7H3NO4": 2, "OH": 2, "H2O": 2}, "dimensions_of_bonding": 3, "is_polar": false, "nearest_neighbours_Å": {"H–O": 0.97, "H–C": 1.08, "C–O": 1.25, "N–C": 1.34, "C–C": 1.38, "Co–O": 2.03}, "neighbours": {"N": "2 C at 1.34 Å (118° apart) and 1 Co at 2.09 Å", "H1, H5 and H6": "1 C at 1.08 Å", "H2": "1 O at 0.97 Å, facing 1 O at 2.98 Å (O–H···O 171°, beyond van der Waals contact)", "H3 and H4": "1 O at 0.98 to 0.99 Å, facing 1 O at 1.71 to 1.75 Å (O–H···O 159 to 166°)", "Co1": "6 O (2 at 2.09, 2 at 2.10 and 2 at 2.12 Å) [CoO₆ octahedron, angles 83 to 97°]", "Co2": "5 O at 2.03 to 2.20 Å and 1 N at 2.09 Å [CoO₅N octahedron, angles 85 to 99°]", "C1 and C5": "1 H at 1.08 Å, 1 N at 1.34 Å and 1 C at 1.38 to 1.39 Å (N–C–C 122 to 124°)", "C2 and C4": "2 O at 1.25 to 1.27 Å (126 to 127° apart) and 1 C at 1.49 to 1.50 Å", "C3 and C6": "3 C at 1.39 to 1.50 Å", "C7": "1 H at 1.08 Å and 2 C at 1.38 and 1.39 Å (C–C–C 120°)", "O1, O3, O5 and O6": "1 C at 1.25 to 1.27 Å and 1 Co at 2.05 to 2.20 Å (C–O–Co 109 to 136°)", "O2": "1 H at 0.97 Å and 3 Co (1 at 2.03, 1 at 2.09 and 1 at 2.10 Å)", "O4": "2 H at 0.98 and 0.99 Å (100° apart) and 1 Co at 2.11 Å"}, "shortest_distances_of_other_pairs_Å": {"Co–Co": 2.96}, "lowest_mixture_of_other_formulas": [{"formula": "NH4HCO3", "space_group": "Pccn", "share_of_atoms": 0.465, "formation_energy_eV_per_atom": -0.965, "structure_is_from": "the Materials Project"}, {"formula": "C", "share_of_atoms": 0.265}, {"formula": "Co3O4", "space_group": "Fd-3m", "share_of_atoms": 0.13, "formation_energy_eV_per_atom": -1.409, "structure_is_from": "the Materials Project"}, {"formula": "H2O", "space_group": "R-3", "share_of_atoms": 0.07, "formation_energy_eV_per_atom": -1.067, "structure_is_from": "the Materials Project"}, {"formula": "CoCO3", "space_group": "R-3c", "share_of_atoms": 0.07, "formation_energy_eV_per_atom": -1.426, "structure_is_from": "the Materials Project"}], "energy_above_that_mixture_meV_per_atom": 161}, "structure": {"cell": {"a": 6.525, "b": 6.689, "c": 9.831, "alpha": 76.8, "beta": 72.05, "gamma": 77.14}, "sites": [["N", "2i", 0.2012, 0.6897, 0.643], ["H", "2i", 0.045, 0.3135, 0.4457], ["H", "2i", 0.2456, 0.6763, 0.9573], ["H", "2i", 0.2584, 0.1523, 0.1644], ["H", "2i", 0.3324, 0.3125, 0.0313], ["H", "2i", 0.2983, 0.2017, 0.5399], ["H", "2i", 0.4695, 0.6985, 0.7104], ["Co", "1a", 0, 0, 0], ["Co", "2i", 0.0381, 0.5267, 0.8409], ["C", "2i", 0.1199, 0.7169, 0.5293], ["C", "2i", 0.1382, 0.781, 0.2665], ["C", "2i", 0.2389, 0.7694, 0.3862], ["C", "2i", 0.3903, 0.1839, 0.7904], ["C", "2i", 0.4064, 0.7221, 0.6171], ["C", "2i", 0.4543, 0.7982, 0.3593], ["C", "2i", 0.4648, 0.2219, 0.5221], ["O", "2i", 0.0179, 0.649, 0.2857], ["O", "2i", 0.0893, 0.6873, 0.9762], ["O", "2i", 0.1782, 0.9232, 0.1569], ["O", "2i", 0.2791, 0.2989, 0.138], ["O", "2i", 0.2952, 0.0299, 0.8393], ["O", "2i", 0.3587, 0.342, 0.8497]], "relaxed_in": "r²SCAN+rVV10", "before_relaxation": {"source": "a measured one from the Crystallography Open Database", "space_group": "P-1", "cell": {"a": 6.588, "b": 6.786, "c": 9.975, "alpha": 76.12, "beta": 71.78, "gamma": 77.07}, "sites": [["N", "2i", 0.196, 0.6938, 0.6401], ["H", "2i", 0.0232, 0.2985, 0.4567], ["H", "2i", 0.198, 0.676, 0.961], ["H", "2i", 0.257, 0.183, 0.167], ["H", "2i", 0.315, 0.316, 0.053], ["H", "2i", 0.3294, 0.1996, 0.5375], ["H", "2i", 0.4559, 0.7111, 0.6907], ["Co", "1a", 0, 0, 0], ["Co", "2i", 0.0348, 0.5237, 0.842], ["C", "2i", 0.1194, 0.7189, 0.526], ["C", "2i", 0.1397, 0.7793, 0.2656], ["C", "2i", 0.2385, 0.769, 0.3841], ["C", "2i", 0.3879, 0.1863, 0.7903], ["C", "2i", 0.4001, 0.7253, 0.6135], ["C", "2i", 0.4531, 0.7969, 0.3583], ["C", "2i", 0.4692, 0.2222, 0.5239], ["O", "2i", 0.0241, 0.6444, 0.2861], ["O", "2i", 0.0863, 0.6881, 0.9746], ["O", "2i", 0.1754, 0.922, 0.1582], ["O", "2i", 0.2809, 0.2998, 0.1382], ["O", "2i", 0.2966, 0.0316, 0.838], ["O", "2i", 0.3523, 0.342, 0.8467]]}}, "measured": ["Measured at 298 K: a = 6.588 Å, b = 6.786 Å, c = 9.975 Å, α = 76.12°, β = 71.78° and γ = 77.07° (Tong et al., Chemical communications (Cambridge, England), 2004; COD 7102459). The relaxed volume is 3.4% smaller. In the measured cell, the relaxed fractional coordinates put every atom but H within 0.06 Å of its measured place, and every H within 0.31 Å. A measured place of H is often rough, above all where it was found with X-rays, which hardly see H and put it too near the atom that it is bonded to."], "notes_on_the_results": {"notes": ["DFT reaches this structure both by itself and after a learned potential has taken the relaxation's first steps. No distortion of lower symmetry was looked for, except any that an order of spins or orbitals brings, so the crystal may be unstable against one.", "Through its 6 O, Co1 shares corners with 4 Co (Co–O–Co 116 to 132°). Through its 1 N and 5 O, Co2 shares an edge with 1 Co, and corners with 2 Co (Co–O–Co 116 to 132°). That count leaves out C.", "The magnetic order is undecided, since the lowest states are too close to rank with confidence.", "The band gap runs from the top of the valence bands at the zone-boundary point k = (0.5, 0.5, 0) in the majority spin to the bottom of the conduction bands at the zone-boundary point k = (0, 0.5, 0) in the other. The least direct gap within one spin lies at the zone-boundary point k = (0, 0.5, 0). Here k is in the reciprocal axes of the conventional cell."]}, "run_times": {"relaxation_and_ground_state": ["The learned potential PET-OMat, first guess at the structure, which DFT may not use (43 atoms): 13 s on 4 vCPUs (Intel Xeon).", "r²SCAN+rVV10 single point, 30 runs: from 7 s (43 atoms, 32 k-points, light settings) to 1.9 min (86 atoms, 60 k-points, spin-polarised) on 16 vCPUs, summing to 16 min.", "r²SCAN+rVV10 relaxation, 5 runs (spin-polarised): from 47 s (43 atoms, 24 k-points, 10 steps) to 93 s (86 atoms, 18 k-points, 7 steps) on 16 vCPUs (AMD EPYC), summing to 4.9 min.", "r²SCAN+rVV10 single point with band energies, 2 runs (43 atoms, 120 k-points, spin-polarised): 68 s (bands at 79 k-points) and 81 s (bands at 14 k-points) on 16 vCPUs (AMD EPYC).", "Together these used 6.3 vCPU-hours."]}}